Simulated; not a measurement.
{"fragment": "SiH3SiHSiH3", "formula": "Si3H7", "covered_by": "F*, 21 in the cell, or 15.4 a nm²", "face": "C54-TiSi₂(111)", "about": "Part of a network of reactions for the thermal atomic layer deposition of TiSi2 on itself. The slab was cut from the crystal at rev-vdW-DF2's lattice (a = 4.805, b = 8.267, c = 8.541 Å), and is 6.9 Å thick, with its lowest 42% of atoms held and Si outermost. In rev-vdW-DF2 it had the lowest surface energy of 26 endings of 9 low-index faces that aren't polar, each in its smallest cell, at chemical potentials midway between those of the film's equilibria with its two neighbouring solids. In rev-vdW-DF2's tests of this slab with Cl, CO and an adatom, a finer k-mesh than the energies' moved an energy of adsorption by up to 0.01 eV (1.1%), a wider cell (where the site was the same) by 0.006 eV (0.5%), and more held layers by 0.04 eV (3.5%), where the percentages are of those energies' mean size. The film is taken to be this form of the crystal, though it may grow in another, or be amorphous.", "method": "Plane-wave PAW DFT in our DFT code. rev-vdW-DF2 made the structures and vibrations, from starts that learned potentials proposed, and r²SCAN+rVV10, optB88-vdW and RPBE are single points on those structures. optB88-vdW is close kin to rev-vdW-DF2, so their agreement shows little. RPBE has no dispersion, so it binds large fragments too weakly, to the slab and to each other. A star marks what is adsorbed. Energies are electronic, with no zero-point energy unless they say so. PET-MAD ran with D3 dispersion. The slab is Ti24Si48, with its lowest 30 atoms held, in a cell of 1.36 nm² by 25 Å, with a dipole correction. Its k-mesh is 2×2 shifted for structures and 3×3 for energies, which are extrapolated from a Gaussian smearing of 0.2 eV. Each energy had a search for lower electronic states. rev-vdW-DF2's also tested for a magnet, and the other methods have spin only where it found one. In a bond or a structure the slab's atoms are marked (s) and the layer's (l), and z is from the slab's highest atom under the layer alone. Atoms count as bonded within 1.22 times the sum of their covalent radii plus 0.1 Å, and hollows of different stacking aren't told apart. Wavenumbers are with the slab held still, so by the reduced mass the stretch of a bond to one of its atoms is too low, by up to about half where that atom is much the lighter. The layer is held still too, so the stretch of a heavy atom's bond to one of its light atoms can be several times too low. The layer's copies are spectators, and whatever the equation names is added to them. Every structure has that same count, which stay whole on the slab but are arranged anew, and its energy is taken against the layer alone, as its own search arranged it, which needn't be the lowest way. What is added can squeeze the spectators into the rest of a small cell, which can cost more than on a wide face at this coverage. Only a metal atom that is added, bare or in a complex, may bond to spectators, and not if one of its ligands is their like. Any other bond to one counts as another species, and so as another step. Whether such a layer would form, or last at a process's temperature, isn't tested here.", "the_layer_alone_in_rev-vdW-DF2": {"copies_by_their_bonds": {"F to 1 Si and 1 Ti": 11, "F to 1 Si": 9, "F to 2 Ti": 1}, "it_rebuilds_the_face": "It moves atoms of the slab by up to about 1.7 Å."}, "known_errors": ["Against 9 binding energies of H, O and small molecules on Ru, Rh and Ir, derived from measurements, the mean absolute error was 0.33 eV (29% of the mean size) in rev-vdW-DF2, 0.49 (43%) in r²SCAN+rVV10, 0.33 (29%) in optB88-vdW and 0.29 (25%) in RPBE. In rev-vdW-DF2, all of them were too strong. RPBE's error is mostly that of NH₃ and two alkanes, which it binds too weakly or not at all. In rev-vdW-DF2, 7 differences between them of over 0.2 eV (0.61 on average) were 25% off, and 100% had the right sign. So rev-vdW-DF2 missed our pass mark (0.2 eV and 25%, with differences under 50% off and 85% right in sign). Trends between faces are barely tested. No measured case had a halogen, a precursor or a large ligand, or was on Mo or a compound.", "That check is of clean faces. Among spectators only two values were checked, water's binding among O on Ru and CO's barrier to burning among O on Rh (with 0.44 of a layer, against the measured 0.5), and the mean absolute error was 0.18 eV (20% of the mean size) in rev-vdW-DF2, 0.33 (37%) in r²SCAN+rVV10, 0.18 (21%) in optB88-vdW and 0.27 (30%) in RPBE. These are too few for a pass.", "A lower arrangement may exist. A fragment that is no step's reactant has seldom had such a start.", "Of 161 random states and tops on covered faces, a search twice as long from another seed found one lower by over 0.1 eV for 29 (18%), by 1.12 eV at most, and only a higher one for 25. It found one for 1 of the 2 that had none.", "In 14 random cases with no spin in the narrower cells, VASP's r²SCAN+rVV10 gave the saddles' heights over their two ends within 0.008 eV of this program's on average (1.0% of their mean size), and 0.04 eV at worst."], "search": "The learned potential PET-MAD relaxed 124 starts, and then 96 changes to the lowest. Some were set aside, as one of the slab's atoms left its site (31 starts); it bonded to a spectator (18 starts); it broke up (16 starts); a spectator rose out of contact with the slab (5 starts). Another learned potential relaxed the lowest again. DFT relaxed 3 of the proposed structures.", "reaction": "3 SiH4(g) → SiH3SiHSiH3* + 2.5 H2(g)", "its_energy_eV": {"clean": {"rev-vdW-DF2": -0.74, "r²SCAN+rVV10": -0.67, "optB88-vdW": -0.7, "RPBE": 0.26}}, "in_rev-vdW-DF2": {"bonded": "Si to 1 Si", "bonded_on_the_clean_face": "Si to 1 Si and 1 Ti", "bonds_to_the_slab_Å": {"Si5–Si(s)": [2.36]}, "own_bonds_Å": {"Si1–H2": 1.49, "Si1–H3": 1.49, "Si1–H4": 1.49, "Si1–Si5": 2.35, "Si5–H6": 1.5, "Si5–Si7": 2.36, "Si7–H8": 1.49, "Si7–H9": 1.49, "Si7–H10": 1.49}, "bader_charge_e": 0.49, "bader_charges_e": {"Si1": 2.1, "Si5": 0.74, "Si7": 2.03}, "work_function_eV": {"the_layer_alone": 6.09, "with_it": 5.57}, "wavenumbers_cm-1": "31 45 61 92 114 119 139 199 257 386 417 437 500 507 544 644 675 824 850 908 914 915 925 2147 2149 2151 2165 2173 2187 2198", "to_the_nearest_spectators_Å": ["H6–F(l) 2.81", "H10–F(l) 2.84", "Si5–F(l) 3.15"], "structure_Å": "Si1 0.00 0.00 3.11; H2 -0.40 -0.24 4.53; H3 -0.67 1.24 2.62; H4 1.48 0.10 3.03; Si5 -0.81 -1.87 1.95; H6 0.12 -3.04 2.00; Si7 -2.93 -2.45 2.82; H8 -2.84 -2.44 4.31; H9 -3.92 -1.42 2.38; H10 -3.36 -3.80 2.34; Si(s) -1.39 -1.62 -0.32; F(l) 1.37 -4.43 -0.10; F(l) -3.10 -5.77 0.32; F(l) -2.75 -2.63 -0.41"}, "notes_on_the_results": {"doubts": ["SiH3SiHSiH3*, with the layer, moves an atom of the slab by about 2.23 Å, so it doesn't simply lie on the face as that was cut."]}, "run_times": ["a search for a fragment's layers with the learned potential PET-MAD (102 atoms): 4,499 s on 16 vCPUs (AMD EPYC).", "anneals by molecular dynamics, and relaxations with a learned potential, and not DFT (93 atoms): 82 s on one shared H100.", "relaxations with a learned potential, and not DFT, 2 runs (93 to 103 atoms): 1 to 4 s each on one shared H100.", "rev-vdW-DF2 relaxation of a slab in our DFT code, 8 runs (93 to 103 atoms): 66 to 300 s each on 16 vCPUs (AMD EPYC, Intel Xeon).", "rev-vdW-DF2 single point on a slab in our DFT code, with a search for lower electronic states, 6 runs (93 to 103 atoms): 19 to 394 s each on 16 vCPUs (AMD EPYC, Intel Xeon).", "a search for a fragment's poses with the learned potential PET-MAD (82 atoms): 476 s on 16 vCPUs (AMD EPYC).", "a search for a fragment's poses among spectators with the learned potential PET-MAD (103 atoms): 1,483 s on 16 vCPUs (AMD EPYC).", "r²SCAN+rVV10 single point on a slab in our DFT code, with a search for lower electronic states, 3 runs (93 to 103 atoms): 168 to 376 s each on 16 vCPUs (AMD EPYC, Intel Xeon).", "optB88-vdW single point on a slab in our DFT code, with a search for lower electronic states, 3 runs (93 to 103 atoms): 43 to 54 s each on 16 vCPUs (AMD EPYC).", "RPBE single point on a slab in our DFT code, with a search for lower electronic states, 3 runs (93 to 103 atoms): 42 to 82 s each on 16 vCPUs (AMD EPYC, Intel Xeon).", "rev-vdW-DF2 force constants of an adsorbate by finite differences in our DFT code, 2 runs (103 atoms): 375 to 726 s each on 16 vCPUs (AMD EPYC, Intel Xeon)."]}